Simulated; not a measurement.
{"formula": "Ba2ZrO4", "space_group": "I4/mmm", "property": "vacancy", "of": {"defect": "O vacancy", "site": ["O", "4e", 0, 0, 0.1572], "charge": 0}, "method": {"name": "r²SCAN supercell, relaxed in a fixed cell", "program": "dft", "known_error": "In 25 pure metals the vacancy's energy was 0.3 eV from the measured one on average and up to 1.1 eV off, and O's in twelve oxides 0.8 eV and up to 1.9; no alloy or metallic compound was checked, and of magnetic compounds only two oxides, whose O vacancies were 0.3 and 0.9 eV too high."}, "notes": ["It is in a supercell of 63 atoms that repeats every 11.2 Å.", "In the compound the chemical potential of O is at most its element's, and wherever it is lower, the vacancy costs less by as much.", "Only the neutral defect was calculated, though in a crystal with a gap a charged one may cost less.", "An element's sites are numbered in the order in which the structure lists them.", "The remaining notes are on the crystal's structure and ground state.", "The gap in r²SCAN is typically 20 to 30% too narrow, by our tests."], "structure": {"cell": {"a": 4.196, "c": 13.475}, "sites": [["Ba", "4e", 0, 0, 0.3526], ["Zr", "2a", 0, 0, 0], ["O", "4c", 0, 0.5, 0], ["O", "4e", 0, 0, 0.1572]], "relaxed_in": "r²SCAN", "starting_structure": "a calculated one from the Materials Project"}, "values": {"formation_energy_with_its_atom_put_in_its_element_eV": 6.61, "the_same_with_no_atom_moved_eV": 6.76, "element_as": "O₂ molecules", "change_of_net_moment_muB": 0.0}, "ground_state": {"method": "r²SCAN", "program": "dft", "energy_above_hull_meV_per_atom": 0, "magnetic_order": "none"}, "notes_on_the_results": {"notes": ["Of the sites that DFT relaxed, the cheapest is O2.", "Relaxing moves the nearest atom, Zr, by 0.09 Å outwards.", "The crystal's gap in r²SCAN is 3.62 eV, and the vacancy leaves 2.0 electrons in levels about 0.3 eV under the conduction band. In so small a cell, the vacancy's energy can lie 0.5 eV from a lone one's.", "A learned potential (PET-OMat) gave DFT its first guesses, and found no other low minimum by pushing the atoms around this vacancy. Also relaxed: O1, 0.31 eV higher (its largest move is O's 0.05 Å and its highest filled level lies about 2.9 eV above the valence band)."]}, "run_times": {"this_property": ["The learned potential PET-OMat, relaxations of a supercell with a vacancy (62 atoms, 2 defect positions): 30 s on 16 vCPUs (Intel Xeon).", "r²SCAN relaxation in a fixed cell, 3 runs (2×2×2 k-mesh): from 43 s (63 atoms, 5 steps) to 3.7 min (62 atoms, 7 steps) on 16 vCPUs, summing to 5.6 min.", "r²SCAN single point, 5 runs (62 atoms): from 15 s (16 k-points) to 1.7 min (2×2×2 k-mesh, spin-polarised) on 16 vCPUs, summing to 4.7 min.", "r²SCAN single point, 4 runs: from 4 s (7 atoms, 144 k-points) to 76 s (62 atoms, 2×2×2 k-mesh) on 4 vCPUs (Intel Xeon), summing to 2.5 min.", "Together these used 3.0 vCPU-hours.", "Its runs, timed or not, include those on the perfect crystal, but not any shared ones behind its element's energy."]}}